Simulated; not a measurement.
{"formula": "VPt", "space_group": "Pmma", "property": "Bader charges", "method": {"name": "r²SCAN, with Bader's analysis of the density", "program": "our DFT code", "known_error": "In our tests on over 100 crystals, our DFT code's and VASP's mean charges of an element differed by 0.01 e in the median, and by about 0.3 e at most, in perchlorates, where our DFT code's match a calculation with all the electrons."}, "notes": ["A Bader charge is not an oxidation state: in a salt it's usually smaller, and in an alloy it also counts how the atoms share the space.", "Our own script averages the atoms' charges, and gives any maximum of the density on a bond between two like atoms of a non-metal or metalloid to those atoms.", "Electrons between the atoms, as in an electride, count as an atom's unless the density has a maximum there.", "The values leave out spin–orbit coupling.", "The remaining notes are on the crystal's structure and ground state.", "A crystal with this formula and space group has been made, but this one began from another, predicted structure, and needn't have the same arrangement of atoms.", "r²SCAN can give a metal moments that are too large, or that the real one lacks, and can choose the wrong order."], "values": {"mean_charges_e": {"V": 1.15, "Pt": -1.15}, "mean_basin_volumes_Å3": {"V": 9.8, "Pt": 18.8}}, "structure": {"cell": {"a": 13.382, "b": 2.703, "c": 4.751}, "sites": [["V", "2e", 0.25, 0, -0.0039], ["V", "4i", 0.085, 0, 0.3298], ["Pt", "2f", 0.25, 0.5, 0.4894], ["Pt", "4j", 0.0834, 0.5, 0.832]], "relaxed_in": "r²SCAN", "starting_structure": "a calculated one from the Alexandria database"}, "ground_state": {"method": "r²SCAN", "program": "our DFT code", "energy_above_hull_meV_per_atom": 34, "magnetic_order": "antiferromagnetic"}, "notes_on_the_results": {"notes": ["The remaining notes are on the crystal's structure and ground state.", "The crystal lies 34 meV per atom above another structure of this formula, one from the Materials Project in space group Pmma too but with its atoms arranged differently."]}, "run_times": {"this_property": ["Our DFT code, r²SCAN single point with Bader charges (24 atoms, 288 k-points, spin-polarised): 82 s on 16 vCPUs (Intel Xeon)."]}}